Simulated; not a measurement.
{"formula": "YbUTe4", "space_group": "Imm2", "property": "plasma frequency and Fermi velocity", "method": {"name": "r²SCAN+rVV10", "program": "The DFT code and BoltzTraP2 26.3.1", "known_error": "In our tests on 28 metals, its plasma frequencies missed the measured ones by 13% in the median and were mostly too high, most of all in the magnets Fe and FeSn, at 1.7 and 2.6 times the measured."}, "notes": ["The sums over the Fermi surface are at 300 K, without spin–orbit coupling. The plasma frequency is Drude's, unscreened. All electrons are taken to have one mean free path λ, which isn't calculated. Correlations that make electrons heavier are left out.", "In reality an actinide's 5f bands are much changed by spin–orbit coupling and by correlation, which are left out, so these figures are only a rough guide wherever those bands reach the Fermi level.", "These are the figures of the magnetic order that is given, and can change much with that order.", "The remaining notes are on the crystal's structure and ground state.", "r²SCAN binds trivalent Yb too weakly, by about 0.6 eV for each Yb atom beyond its usual error, and divalent YbCl₂ by 0.4, in our tests against measurement. It also puts Yb's filled 4f levels too high, which narrows the gap of a compound of divalent Yb or closes it.", "A partly filled 5f shell has several states in r²SCAN, and a calculation can end in one that is up to 0.1 eV per atom above the lowest, with another gap and another ranking of the magnetic orders. In our tests, r²SCAN's volumes for metals with moments on uranium ran from 4% too small to 7% too large.", "DFT can miss strong correlation in the 5f bands of uranium, so the real states at the Fermi level may be quite different.", "r²SCAN+rVV10 can give a metal moments that are too large, or that the real one lacks, and can choose the wrong order."], "caution": "Some of these results are doubtful; see the notes after them.", "values": {"plasma_frequency_eV": 1.79, "rms_fermi_velocity_1e5_m_per_s": 1.76, "resistivity_times_mean_free_path_1e-16_ohm_m2": 54.1, "lowest_plasma_frequency_eV": 0.31, "highest_plasma_frequency_eV": 3.04, "resistivity_times_mean_free_path_along_best_axis_1e-16_ohm_m2": 22.9, "resistivity_times_mean_free_path_along_worst_axis_1e-16_ohm_m2": 313}, "structure": {"cell": {"a": 4.243, "b": 6.062, "c": 14.187}, "sites": [["Yb", "2a", 0, 0, 0], ["U", "2a", 0, 0, 0.2813], ["Te", "2b", 0, 0.5, 0.3462], ["Te", "2b", 0, 0.5, 0.9371], ["Te", "4d", 0, 0.2532, 0.6468]], "relaxed_in": "r²SCAN+rVV10", "starting_structure": "a guess, made by putting other elements into another crystal's structure, and relaxing or resizing it with learned potentials"}, "ground_state": {"method": "r²SCAN+rVV10", "program": "dft", "energy_above_hull_meV_per_atom": 28, "magnetic_order": "antiferromagnetic"}, "notes_on_the_results": {"notes": ["The plasma frequency is 3.04 eV along b, 0.50 along a and 0.31 along c, with a root mean square of 1.79. On their own k-mesh, these sums have 1.21 states per eV and atom at the Fermi level.", "The resistivity times λ is 22.9 × 10⁻¹⁶ Ω m² along b, 116 along a and 313 along c, with a harmonic mean of 54.1.", "These figures aren't quite converged: between the two densest k-meshes that were used, the lowest, the middle and the highest plasma frequency differ by 0.06, 0.01 and 0.06 eV, and their root mean square by 2%.", "A check of the slopes at some points suggests that the interpolation makes the plasma frequency about 5% too low.", "Its free electrons move almost only along one direction. Such a metal often opens a gap by a Peierls distortion, which needs a larger cell or less symmetry than the relaxation allows.", "The remaining notes are on the crystal's structure and ground state.", "The ground state's moments on uranium are the spins alone, without the orbital moments that spin–orbit coupling brings. The real moments on uranium, and their order, may be quite different, and in many such metals they vanish.", "In its magnetic order, a distortion shifts atoms by up to 0.01 Å, which is averaged out in the structure that is given.", "With an open 4f shell on Yb, the crystal may really have a gap: in our tests r²SCAN left none in NaYbS₂, to which HSE06 gave 2.2 eV.", "Spin–orbit coupling takes the ground state's density of states at the Fermi level from 0.88 to 1.07 per eV per atom. So large a change may come from a sharp peak, and is then unreliable."]}, "run_times": {"this_property": ["r²SCAN+rVV10 single point with band energies, 39 runs (12 atoms, 288 k-points, spin-polarised): from 1.8 min (bands at 501 k-points) to 6.0 min (bands at 320 k-points) on 16 vCPUs, summing to 2.6 h.", "BoltzTraP2, band interpolation and Boltzmann transport, 4 runs (12 atoms, 16 bands): from 4 s (62 irreducible k-points) to 19 s (1,180 irreducible k-points) on 4 vCPUs (AMD EPYC), summing to 35 s.", "BoltzTraP2, band interpolation and Boltzmann transport, 2 runs (12 atoms, 16 bands): 44 s (3,596 irreducible k-points) and 6.2 min (10,537 irreducible k-points) on 32 vCPUs.", "Together these used 46 vCPU-hours."]}}